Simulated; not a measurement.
{"series": "A radical breaks one of a surface atom's bonds (the etchant: H; the surface: Si(100)-(2×1), with one H on each dimer atom; the site: 1; the bond: to *SiH (a dimer bond); the atom's end groups: H; the atom's bonds to the solid: 3; the atom that the radical attacks: the reacting one)", "what_changes": "the dopant", "about": "These values are gathered from the members' own records, and the series may have further members that aren't given here. A pair of members is compared in the methods that have both. The methods disagree on it if two put it in opposite orders, each by more than any stated margin, and it's otherwise too close to tell if one is within that margin. Signs are counted likewise. A percentage is null where the mean size is within the margin. Agreement between methods doesn't show that they're right.", "quantities": [{"quantity": "the largest rise on the whole way from the reactants to the products, any desorption included, in eV", "methods_and_checks": [{"for": ["As"], "about": "Plane-wave PAW DFT on slabs in the DFT code, with no zero-point terms. A learned potential proposed the structures, r²SCAN+rVV10 converged them, and any other method is a single point on those. For five abstractions of H from silanes and germane by H or Br atoms in the gas, whose measured activation energies are 0.03 to 0.22 eV, r²SCAN+rVV10 and HSE06-D3(BJ) gave no barrier, and CCSD(T) on r²SCAN+rVV10's paths was 67% too low, so all missed our mark. The highest step of one atom's removal didn't predict the measured activation energies of eight whole etches of Si and SiO₂, and missed our mark. Three of those, all by halogens or their atoms, had a stage for which no path to a stable product was found, and the other five were off by 0.8 eV on average (about 80%). RPBE has no dispersion term, so can put a state that dispersion binds, as it does a large adsorbed molecule, far too high. The methods' agreement is therefore also counted without it. One dopant atom in so small a slab is very heavy doping (about 2% of its Si atoms), with no depletion layer. Where its carrier leaves the band for the reacting site, the k-mesh is coarse: in the DFT code a finer one lowered two such barriers on B-doped Si by 0.09 eV (6%)."}, {"for": ["none"], "about": "Plane-wave PAW DFT on slabs in the DFT code, with no zero-point terms. A learned potential proposed the structures, r²SCAN+rVV10 converged them, and any other method is a single point on those. For five abstractions of H from silanes and germane by H or Br atoms in the gas, whose measured activation energies are 0.03 to 0.22 eV, r²SCAN+rVV10 and HSE06-D3(BJ) gave no barrier, and CCSD(T) on r²SCAN+rVV10's paths was 67% too low, so all missed our mark. The highest step of one atom's removal didn't predict the measured activation energies of eight whole etches of Si and SiO₂, and missed our mark. Three of those, all by halogens or their atoms, had a stage for which no path to a stable product was found, and the other five were off by 0.8 eV on average (about 80%). RPBE has no dispersion term, so can put a state that dispersion binds, as it does a large adsorbed molecule, far too high. The methods' agreement is therefore also counted without it. A value “on a cluster” is a hybrid's on the slab, corrected to the named method on a cluster that is cut from it, and so isn't independent of that hybrid's. One dopant atom in so small a slab is very heavy doping (about 2% of its Si atoms), with no depletion layer. Where its carrier leaves the band for the reacting site, the k-mesh is coarse: in the DFT code a finer one lowered two such barriers on B-doped Si by 0.09 eV (6%)."}], "members": [{"member": "As", "note": "No saddle was found. Its own record lists a doubt. Its path was found by leading the etchant in along one line, and a free one may react elsewhere first.", "r²SCAN+rVV10": 0.0}, {"member": "none", "note": "No saddle was found. Its own record lists a doubt. Its path was found by leading the etchant in along one line, and a free one may react elsewhere first.", "r²SCAN+rVV10": 0.0}]}, {"quantity": "the reaction energy, in eV", "methods_and_checks": [{"for": ["As"], "about": "Plane-wave PAW DFT on slabs in the DFT code, with no zero-point terms. A learned potential proposed the structures, r²SCAN+rVV10 converged them, and any other method is a single point on those. For five abstractions of H from silanes and germane by H or Br atoms in the gas, whose measured activation energies are 0.03 to 0.22 eV, r²SCAN+rVV10 and HSE06-D3(BJ) gave no barrier, and CCSD(T) on r²SCAN+rVV10's paths was 67% too low, so all missed our mark. The highest step of one atom's removal didn't predict the measured activation energies of eight whole etches of Si and SiO₂, and missed our mark. Three of those, all by halogens or their atoms, had a stage for which no path to a stable product was found, and the other five were off by 0.8 eV on average (about 80%). RPBE has no dispersion term, so can put a state that dispersion binds, as it does a large adsorbed molecule, far too high. The methods' agreement is therefore also counted without it. One dopant atom in so small a slab is very heavy doping (about 2% of its Si atoms), with no depletion layer. Where its carrier leaves the band for the reacting site, the k-mesh is coarse: in the DFT code a finer one lowered two such barriers on B-doped Si by 0.09 eV (6%)."}, {"for": ["none"], "about": "Plane-wave PAW DFT on slabs in the DFT code, with no zero-point terms. A learned potential proposed the structures, r²SCAN+rVV10 converged them, and any other method is a single point on those. For five abstractions of H from silanes and germane by H or Br atoms in the gas, whose measured activation energies are 0.03 to 0.22 eV, r²SCAN+rVV10 and HSE06-D3(BJ) gave no barrier, and CCSD(T) on r²SCAN+rVV10's paths was 67% too low, so all missed our mark. The highest step of one atom's removal didn't predict the measured activation energies of eight whole etches of Si and SiO₂, and missed our mark. Three of those, all by halogens or their atoms, had a stage for which no path to a stable product was found, and the other five were off by 0.8 eV on average (about 80%). RPBE has no dispersion term, so can put a state that dispersion binds, as it does a large adsorbed molecule, far too high. The methods' agreement is therefore also counted without it. A value “on a cluster” is a hybrid's on the slab, corrected to the named method on a cluster that is cut from it, and so isn't independent of that hybrid's. One dopant atom in so small a slab is very heavy doping (about 2% of its Si atoms), with no depletion layer. Where its carrier leaves the band for the reacting site, the k-mesh is coarse: in the DFT code a finer one lowered two such barriers on B-doped Si by 0.09 eV (6%)."}], "members": [{"member": "As", "note": "Its own record lists a doubt. It's to the lowest product found. The path's own is -1.84 eV in r²SCAN+rVV10.", "r²SCAN+rVV10": -1.91, "HSE06-D3(BJ)": -1.87, "rev-vdW-DF2": -2.11, "RPBE": -1.84}, {"member": "none", "note": "Its own record lists a doubt.", "r²SCAN+rVV10": -1.31, "CCSD(T) on a cluster": -1.24, "HSE06-D3(BJ)": -1.24, "rev-vdW-DF2": -1.36, "RPBE": -1.08, "ωB97M-V": -1.25}], "agreement": {"margin": 0.03, "all methods but RPBE and CCSD(T) on a cluster": {"on_each_member's_sign": {"agree": 2, "disagree": 0}, "on_each_pair's_order": {"agree": 1, "disagree": 0}}, "all methods": {"on_each_member's_sign": {"agree": 2, "disagree": 0}, "on_each_pair's_order": {"agree": 1, "disagree": 0}}, "HSE06-D3(BJ) against r²SCAN+rVV10": {"on_each_member's_sign": {"agree": 2, "disagree": 0}, "on_each_pair's_order": {"agree": 1, "disagree": 0}, "mean_difference": 0.055, "mean_absolute_difference_as_percent_of_the_mean_size": 3.4, "mean_absolute_difference_in_changes_between_members_as_percent_of_their_mean_size": 5.0}, "rev-vdW-DF2 against r²SCAN+rVV10": {"on_each_member's_sign": {"agree": 2, "disagree": 0}, "on_each_pair's_order": {"agree": 1, "disagree": 0}, "mean_difference": -0.125, "mean_absolute_difference_as_percent_of_the_mean_size": 7.8, "mean_absolute_difference_in_changes_between_members_as_percent_of_their_mean_size": 25.0}, "RPBE against r²SCAN+rVV10": {"on_each_member's_sign": {"agree": 2, "disagree": 0}, "on_each_pair's_order": {"agree": 1, "disagree": 0}, "mean_difference": 0.15, "mean_absolute_difference_as_percent_of_the_mean_size": 9.3, "mean_absolute_difference_in_changes_between_members_as_percent_of_their_mean_size": 26.7}}}]}